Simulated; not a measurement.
{"formula": "LaTe3", "space_group": "Cmcm", "property": "Bader charges", "method": {"name": "r²SCAN+rVV10, with Bader's analysis of the density", "program": "our DFT code", "known_error": "In our tests on over 100 crystals, our DFT code's and VASP's mean charges of an element differed by 0.01 e in the median, and by about 0.3 e at most, in perchlorates, where our DFT code's match a calculation with all the electrons."}, "notes": ["Sites are numbered by element in the order of the structure's list, and are given only where an element's atoms differ by 0.05 e or more.", "A Bader charge is not an oxidation state: in a salt it's usually smaller, and in an alloy it also counts how the atoms share the space.", "Our own script averages the atoms' charges, and gives any maximum of the density on a bond between two like atoms of a non-metal or metalloid to those atoms.", "Electrons between the atoms, as in an electride, count as an atom's unless the density has a maximum there.", "The values leave out spin–orbit coupling."], "structure": {"cell": {"a": 4.431, "b": 26.628, "c": 4.384}, "sites": [["La", "4c", 0, 0.1693, 0.25], ["Te", "4c", 0, 0.2956, 0.25], ["Te", "4c", 0, 0.5709, 0.25], ["Te", "4c", 0, 0.9295, 0.25]], "relaxed_in": "r²SCAN+rVV10", "starting_structure": "a calculated one from the Materials Project"}, "values": {"mean_charges_e": {"La": 1.67, "Te": -0.56}, "charges_of_unlike_sites_e": {"Te1": -1.12, "Te2": -0.28, "Te3": -0.28}, "mean_basin_volumes_Å3": {"La": 22.2, "Te": 35.7}}, "ground_state": {"method": "r²SCAN+rVV10", "program": "our DFT code", "energy_above_hull_meV_per_atom": 0, "magnetic_order": "none"}, "run_times": {"this_property": ["Our DFT code, r²SCAN+rVV10 single point with Bader charges (8 atoms, 495 k-points): 13 s on 16 vCPUs (AMD EPYC)."]}}